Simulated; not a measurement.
{"formula": "ZnTiO3", "space_group": "R-3c", "property": "Seebeck coefficient against doping and temperature", "of": {"carriers": "holes"}, "method": {"name": "Boltzmann equation at a constant relaxation time, on HSE06's bands with spin–orbit coupling", "program": "The DFT code and BoltzTraP2 26.3.1", "known_error": "In our only tests with gaps over 1 eV in r²SCAN, on three oxides and TiCoSb, whose gaps reach 2.2 eV, it fell short of all 14 measured coefficients, typically by a third. Our tests had bands that were fitted to HSE06's levels at fewer k-points."}, "notes": ["Each mass is that of one parabolic band with as many holes and the same conductivity or Seebeck coefficient.", "The values without an axis are for grains of all orientations side by side.", "While one sign of carrier conducts, the coefficient depends on how the relaxation time changes with energy, and not on its length. The second set of values has scattering in proportion to the density of states, which in doped crystals missed measurements by more, nearly always falling short, and sometimes had the wrong sign.", "Doping only moves the Fermi level in the static crystal's bands, which is crude at 10²¹ per cm³. Phonon drag and polarons are left out, and whether the crystal can be so doped or so heated isn't calculated.", "The remaining notes are on the crystal's structure and ground state.", "The gap in r²SCAN is typically 20 to 30% too narrow, by our tests."], "caution": "Some of these results are doubtful; see the notes after them.", "values": {"net_doping_per_cm3": [1e+18, 1e+19, 1e+20, 1e+21], "seebeck_coefficient_microvolt_per_K": {"300 K": [660, 462, 269, 116], "600 K": [777, 579, 383, 203], "900 K": [844, 645, 448, 258]}, "seebeck_coefficient_with_scattering_by_density_of_states_microvolt_per_K": {"300 K": [596, 398, 203, 57], "600 K": [698, 499, 304, 131], "900 K": [764, 566, 369, 184]}, "seebeck_coefficient_by_axis_microvolt_per_K": {"a": {"300 K": [663, 465, 272, 115], "600 K": [775, 577, 381, 200], "900 K": [839, 641, 443, 253]}, "c": {"300 K": [648, 450, 258, 121], "600 K": [784, 586, 390, 216], "900 K": [858, 659, 462, 273]}}, "conductivity_over_relaxation_time_1e18_per_ohm_m_s": {"300 K": [0.018, 0.18, 1.7, 14], "600 K": [0.014, 0.14, 1.4, 13], "900 K": [0.013, 0.13, 1.3, 12]}, "conductivity_over_relaxation_time_by_axis_1e18_per_ohm_m_s": {"a": {"300 K": [0.02, 0.2, 2.0, 17], "600 K": [0.017, 0.17, 1.7, 16], "900 K": [0.015, 0.15, 1.5, 14]}, "c": {"300 K": [0.012, 0.12, 1.1, 8.7], "600 K": [0.0094, 0.094, 0.93, 8.8], "900 K": [0.0089, 0.089, 0.89, 8.7]}}, "fermi_level_below_the_valence_band_top_eV": {"300 K": [-0.14, -0.08, -0.01, 0.08], "600 K": [-0.33, -0.22, -0.09, 0.04], "900 K": [-0.56, -0.38, -0.2, -0.01]}, "conductivity_mass_in_electron_masses": {"300 K": [1.6, 1.6, 1.6, 2.0], "600 K": [2.0, 2.0, 2.0, 2.1], "900 K": [2.2, 2.2, 2.2, 2.3]}, "seebeck_mass_in_electron_masses": {"300 K": [3.6, 3.6, 3.7, 4.3], "600 K": [4.5, 4.5, 4.5, 4.9], "900 K": [5.0, 5.0, 5.0, 5.2]}, "highest_power_factor_over_relaxation_time_1e10_W_per_m_K2_s": {"300 K": 19, "600 K": 55, "900 K": 82}, "doping_at_that_power_factor_per_cm3": {"300 K": 1e+21, "600 K": 1e+21, "900 K": 1e+21}, "seebeck_coefficient_at_that_power_factor_microvolt_per_K": {"300 K": 116, "600 K": 203, "900 K": 258}, "gap_of_these_bands_eV": 4.0}, "structure": {"cell": {"a": 5.123, "c": 13.504}, "sites": [["Zn", "6a", 0, 0, 0.25], ["Ti", "6b", 0, 0, 0], ["O", "18e", 0.376, 0, 0.25]], "relaxed_in": "r²SCAN", "starting_structure": "a guess, made by putting other elements into a known structure and scaling its cell"}, "ground_state": {"method": "r²SCAN", "program": "dft", "energy_above_hull_meV_per_atom": 67, "magnetic_order": "none"}, "notes_on_the_results": {"notes": ["HSE06's levels were calculated at every k-point. A rough fit to them, from r²SCAN's bands, served only to choose the first of those k-points.", "The bands have a gap of 4.00 eV, against a gap of 2.77 eV in r²SCAN with spin–orbit coupling.", "Within 0.3 eV of their top, the valence bands have maxima at a point near k = (0, 0.05, 0.49) (2 valleys), at Γ (one valley, 0.10 eV lower) and at Γ (one valley, shared by 2 bands, 0.16 eV lower). Here k is in the reciprocal axes of the conventional cell. Valleys with a barrier of under 15 meV between them count as one. Where two bands cross, the interpolation can make the crossing look like a valley.", "The sums count the calculated bands' states within 1.2 eV of the band edges, with BoltzTraP2's limit on the Fermi function's argument (fd._FD_XMAX) set to 60. For the second set, our script finds the mean squared velocity at each energy in bins of 0.005 meV, on up to eight randomly shifted k-meshes.", "BoltzTraP2 interpolated the bands from 367 k-points that symmetry leaves distinct, and misses further points near the edges by about 1 meV. As a check, the sums were repeated with those further points in the interpolation, with other random shifts. That changes the given tables of Seebeck coefficients and conductivities by 1% or less, with a coefficient's size taken as at least 86 μV/K and at most 500.", "The highest power factor is sought among the dopings of 10¹⁷ to 10²¹ per cm³ that give the coefficient the carriers' own sign, and leave the Fermi level within 0.5 eV of the gap. At 300, 600 and 900 K it is still rising at one of those limits.", "The remaining notes are on the crystal's structure and ground state.", "Another structure of this formula, one from the Materials Project in space group R-3, lies 58 meV per atom below the crystal."]}, "run_times": {"this_property": ["r²SCAN+SOC single point with band energies, 5 runs (10 atoms, 108 k-points): from 7 s (bands at 49 k-points) to 12 s (bands at 101 k-points) on 16 vCPUs (AMD EPYC), summing to 49 s.", "r²SCAN+SOC single point with band energies (10 atoms, 108 k-points, bands at 10 k-points): 15 s on 4 vCPUs (AMD EPYC).", "Gaussian-process model of a hybrid's correction to the bands, 4 runs: 2 to 4 s each on 4 vCPUs (Intel Xeon), summing to 10 s.", "HSE06+SOC single point with band energies, 3 runs (10 atoms, 50 k-points, light settings): from 55 s to 63 s (both of those: bands at 16 k-points) on 16 vCPUs (AMD EPYC), summing to 3.0 min.", "HSE06+SOC single point with band energies, 3 runs (10 atoms, 50 k-points, light settings): from 57 s (bands at 20 k-points) to 5.2 min (bands at 195 k-points) on 16 vCPUs (Intel Xeon), summing to 11 min.", "BoltzTraP2, band interpolation and Boltzmann transport, 2 runs (10 atoms, 12 bands): 25 s (367 irreducible k-points) and 33 s (399 irreducible k-points) on 4 vCPUs (AMD EPYC).", "BoltzTraP2, band interpolation and search for valleys (10 atoms, 12 bands, 367 irreducible k-points): 5 s on 4 vCPUs (AMD EPYC).", "Together these used 4.1 vCPU-hours."]}}